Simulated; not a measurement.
{"formula": "MnSn4Se5", "space_group": "I4", "property": "Mössbauer parameters", "of": {"nucleus": "119Sn"}, "method": {"name": "r²SCAN+rVV10", "program": "dft", "known_error": "In our tests its isomer shifts missed 27 measured ones by 0.12 mm/s on average, and its splittings were typically a quarter off, and too large for tin(II)."}, "notes": ["The parameters are for atoms at rest. Velocities are for the γ ray of 23.87 keV. The splitting has the sign of eQVzz, for the excited level's tabulated quadrupole moment Q of −132 mb (Stone, IAEA, INDC(NDS)-0833, 2021).", "The hyperfine field rests on the calculated magnetic order, leaves out its orbital and dipolar parts, and isn't given as a value. At Sb in Pd₂MnSb it was 15% too large (Phys. Rev. C 13, OSTI 7362589).", "The isomer shift is against CaSnO₃ or SnO₂, from the density at the nucleus by a straight line that is fitted to the measured shifts of 27 sites. How well it ranks similar crystals hasn't been tested.", "Spin–orbit coupling is left out, which can move the gradients at and beside Sn. In our tests it moved some heavy elements' by next to nothing, and Bi's in Bi₂Se₃ by over half.", "The gradients are those of the magnetic state, whose order, uneven filling of the orbitals or slight distortion can give a site a gradient or an asymmetry that the structure's symmetry forbids.", "A range runs over a site's atoms, which the magnetic state makes differ.", "The remaining notes are on the crystal's structure and ground state.", "A non-collinear magnetic order, of which none was calculated, may be lower.", "Without a U, the gap in r²SCAN+rVV10 of a compound with moments on an open d shell can be several times too narrow.", "r²SCAN+rVV10 can choose the wrong magnetic order, or give one to a crystal that really has none."], "structure": {"cell": {"a": 9.305, "c": 5.984}, "sites": [["Mn", "2a", 0, 0, 0], ["Sn", "8c", 0.1046, 0.2964, 0.5207], ["Se", "2a", 0, 0, 0.5521], ["Se", "8c", 0.098, 0.2738, 0.0426]], "relaxed_in": "r²SCAN+rVV10", "starting_structure": "a calculated one from the Alexandria database"}, "values": {"sites": {"Sn": {"isomer_shift_mm_per_s": 3.68, "quadrupole_splitting_mm_per_s": 0.17, "Vzz_1e21_V_per_m2": -1.85, "asymmetry": {"from": 0.7, "to": 0.75}, "contact_hyperfine_field_T": null}}}, "ground_state": {"method": "r²SCAN+rVV10", "program": "dft", "energy_above_hull_meV_per_atom": 63, "magnetic_order": "antiferromagnetic"}, "notes_on_the_results": {"notes": ["At Sn the calculation gives a contact hyperfine field of size 0.1 to 1.3 T.", "By Löwdin's projections, Sn's valence shell holds 1.88 s and 1.75 p electrons, of which the p orbital along the axis of Vzz holds 0.60 electrons, and the two across it 0.58 each on average. These counts move charge from anions to cations, so they compare only between sites with like neighbours, and to about 0.03 electron. In our tests an imbalance of under 0.2 electron followed the gradient poorly. In a few test crystals an s electron was worth about +3.6 mm/s of shift, and a p electron −0.4."]}, "run_times": {"this_property": ["r²SCAN+rVV10 single point with electric field gradients (20 atoms, 96 k-points, spin-polarised): 1.8 min on 16 vCPUs (AMD EPYC).", "r²SCAN+rVV10 single point (20 atoms, 96 k-points, spin-polarised): 2.6 min on 16 vCPUs (AMD EPYC).", "Together these used 70 vCPU-minutes."]}}